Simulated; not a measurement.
{"formula": "Rb2K3NpO6", "space_group": "C2/m", "property": "spin–orbit splittings at the band edges", "method": {"name": "r²SCAN with spin–orbit coupling", "program": "dft", "known_error": "In our tests on 11 semiconductors with no atom heavier than tellurium, r²SCAN's split-off energies were typically 5% under the measured ones (in Carrier and Wei, arXiv:cond-mat/0403409), while its gaps are usually too narrow, and its spin splittings have had only one test against measurement (Sakano et al., arXiv:1205.3005)."}, "notes": ["The bands, and so the gap, were made self-consistent with spin–orbit coupling, with no atom moved.", "The crystal has an inversion, which with time reversal keeps every level twofold, so no band's spins are split.", "Coordinates of k are in the reciprocal axes of the conventional cell.", "The remaining notes are on the crystal's structure and ground state.", "Where empty 5f levels set the gap, that in r²SCAN can be far narrower than a hybrid functional's, and we haven't tested it against measurement.", "With spin–orbit coupling a gap in r²SCAN is usually too narrow, so it needn't be nearer the real one than the gap without."], "values": {"r²SCAN_gap_without_the_coupling_eV": 1.59, "r²SCAN_gap_with_the_coupling_eV": 1.26, "valence_top_at": "Γ", "conduction_bottom_at": "zone-boundary point k = (0, 1, 0.5)", "valence_spin_splitting_meV": 0, "valence_spin_splitting_coefficient_α_eV_Å": 0, "conduction_spin_splitting_meV": 0, "conduction_spin_splitting_coefficient_α_eV_Å": 0}, "structure": {"cell": {"a": 6.753, "b": 11.579, "c": 6.363, "beta": 111.69}, "sites": [["Rb", "4g", 0, 0.1667, 0], ["K", "2c", 0, 0, 0.5], ["K", "4h", 0, 0.3373, 0.5], ["Np", "2b", 0, 0.5, 0], ["O", "4i", 0.3214, 0, 0.1934], ["O", "8j", 0.1907, 0.3762, 0.2054]], "relaxed_in": "r²SCAN", "starting_structure": "a calculated one from the Alexandria database"}, "ground_state": {"method": "r²SCAN", "program": "dft", "energy_above_hull_meV_per_atom": 11, "magnetic_order": "none"}, "notes_on_the_results": {"notes": ["Without the coupling, the valence edge at the zone-boundary point k = (0, 0, 0.5) has three levels within 237 meV. With it, the second pair of levels there lies 199 meV lower than the first, and the third 471 meV lower. The closest fit to one threefold level has a split-off energy of 330 meV. That doesn't count as a value, since without the coupling another level lies only 60 meV beyond them, and may be among those pairs.", "Without the coupling, the conduction edge isn't a threefold level that lies clear of the other bands, so it gets no split-off energy."]}, "run_times": {"this_property": ["r²SCAN+SOC single point with band energies (12 atoms, 36 k-points, with a search for the band edges over many further k-points): 3.2 min on 16 vCPUs (Intel Xeon)."]}}